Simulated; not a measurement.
{"formula": "CaAl2O4", "space_group": "P2_1", "property": "piezoelectric response", "method": {"name": "r²SCAN, from the Berry phases and stresses of strained cells, the Born charges and the vibrations at Γ, at 0 K", "program": "dft", "known_error": "In our tests of r²SCAN on three crystals like wurtzite, d₃₃ was 2 to 20% from the measured one, and a soft crystal's coefficients, or those whose electrons' and atoms' parts largely cancel, can be much further off."}, "notes": ["The coefficients are the independent ones of one domain, in Voigt's notation, with x along a and y in the plane of a and b. e is for a held strain, and d for a free crystal. Both change sign in the inverted crystal.", "The remaining notes are on the crystal's structure and ground state.", "The gap in r²SCAN is typically 20 to 30% too narrow, by our tests."], "caution": "The crystal's structure or ground state is in some doubt; see the notes after the results.", "structure": {"cell": {"a": 5.072, "b": 8.63, "c": 8.19, "beta": 94.89}, "sites": [["Ca", "2a", 0.2027, 0, 0.0306], ["Ca", "2a", 0.2625, 0.0062, 0.4693], ["Al", "2a", 0.1997, 0.6792, 0.3208], ["Al", "2a", 0.2105, 0.683, 0.7125], ["Al", "2a", 0.2857, 0.343, 0.8149], ["Al", "2a", 0.2817, 0.3528, 0.2034], ["O", "2a", 0.0591, 0.8145, 0.8369], ["O", "2a", 0.08, 0.4966, 0.7399], ["O", "2a", 0.0911, 0.1743, 0.8142], ["O", "2a", 0.0943, 0.7347, 0.5117], ["O", "2a", 0.3624, 0.5008, 0.3451], ["O", "2a", 0.3806, 0.4105, 0.0135], ["O", "2a", 0.4155, 0.8289, 0.2747], ["O", "2a", 0.4406, 0.1765, 0.2632]], "relaxed_in": "r²SCAN", "starting_structure": "a guess, made by putting other elements into another crystal's structure, and relaxing or resizing it with learned potentials"}, "values": {"largest_longitudinal_e_C_per_m2": 0.95, "largest_longitudinal_d_pC_per_N": 7.1, "largest_shear_d_pC_per_N": 6.7, "size_of_hydrostatic_d_pC_per_N": 5.7, "largest_longitudinal_g_mV_m_per_N": 73.8, "largest_thickness_coupling_k2_percent": 6.2, "largest_shear_thickness_coupling_k2_percent": 2.4, "largest_clamped_film_e31f_C_per_m2": 0.38, "largest_harvesting_figure_GPa": 1.8, "e_C_per_m2": {"e14": -0.06, "e16": -0.18, "e21": -0.14, "e22": -0.95, "e23": -0.22, "e25": 0.08, "e34": 0.03, "e36": -0.11}, "d_pC_per_N": {"d14": -0.9, "d16": -4.0, "d21": 2.3, "d22": -7.1, "d23": -0.9, "d25": 0.6, "d34": 0.8, "d36": -2.6}, "elastic_constants_GPa": {"C11": 181, "C12": 73.0, "C13": 61.1, "C22": 153, "C23": 34.9, "C33": 128, "C44": 49.9, "C55": 62.5, "C66": 45.3, "C15": 12.8, "C25": -2.3, "C35": 5.8, "C46": 3.6}}, "ground_state": {"method": "r²SCAN", "program": "dft", "energy_above_hull_meV_per_atom": 15, "magnetic_order": "none"}, "notes_on_the_results": {"notes": ["The longitudinal e is largest in size along b, at −0.95 C/m². Of that, +0.07 comes from the electrons with the atoms held, and −1.02 from the atoms' shifts.", "A plate's most nearly longitudinal thickness vibration has a coupling k² of up to 6.2%, with the plate's normal along b. Along it, the static permittivity with the cell held is 10.2, and the stiffness against stretching is 153 GPa. A shear thickness vibration's k² is up to 2.4%, with the normal along (x, y, z) = (0.57, 0.68, 0.46). Its motion is along (x, y, z) = (−0.33, 0.75, −0.57), with an e of 0.33 C/m² in size and a stiffness at zero field of 58.9 GPa. The static permittivity along that normal is 8.5.", "In a film that its substrate holds in the plane, the transverse coefficient e₃₁,f, which is the charge on its faces for a stretch in the plane, is up to 0.38 C/m² in size, with the film's normal along (x, y, z) = (−0.18, 0.55, 0.82). With that normal, e₃₁,f is −0.38 C/m² for a stretch along (x, y, z) = (0.22, 0.83, −0.51), against +0.05 for one across that. Of the −0.38, +0.13 comes from the electrons with the atoms held, and −0.51 from the atoms' shifts. The harvesting figure e₃₁,f²/ε is up to 1.8 GPa, with the normal along (x, y, z) = (−0.10, 0.52, 0.85), where the film's relative permittivity is 8.9.", "In size, the largest longitudinal d is 7.1 pC/N, along b. The largest voltage coefficient g of a plate with electrodes on its faces, which is d over the free crystal's permittivity, both along its normal, is 73.8 mV m/N, along b. The largest shear coefficient of any cut is 6.7 pC/N in size, with the field along (x, y, z) = (0.71, 0.71, 0.07), and the shear in a plane that contains the field. The hydrostatic coefficient, which is the polarisation that an equal pressure on all sides gives, is 5.7 pC/N in size. For a field along the polar axis, in whichever sense gives the larger result, the least of the three principal strain coefficients is −2.4 pC/N.", "The remaining notes are on the crystal's structure and ground state.", "The crystal lies 15 meV per atom above another structure of this formula, one from the Materials Project in space group P2_1/m."]}, "run_times": {"this_property": ["r²SCAN DFPT Γ-point phonons, permittivity and Born charges with their ground state (28 atoms, 36 k-points, further k-points of its own for the field's response): 78 s on 16 vCPUs (AMD EPYC).", "r²SCAN single point with Berry-phase polarisation, 5 runs (28 atoms, 45 k-points): 20 to 24 s each on 4 vCPUs (AMD EPYC), summing to 1.8 min.", "r²SCAN single point with Berry-phase polarisation, 4 runs (28 atoms, 45 k-points): 8 to 13 s each on 16 vCPUs (AMD EPYC), summing to 41 s.", "Together these used 39 vCPU-minutes."]}}